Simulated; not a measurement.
{"formula": "C13H12Cl2FeN3O3", "space_group": "P-1", "property": "band gap", "method": {"name": "HSE06, without phonons or spin–orbit coupling", "program": "dft", "known_error": "In our tests on 44 magnetic insulators of 3d metals, HSE06 missed the measured gap, mostly an edge of absorption, by 0.7 eV on average, and was usually too wide."}, "notes": ["Excitations within a partly filled d shell can absorb light far below this gap.", "Coordinates of k are in the reciprocal axes of the conventional cell.", "The remaining notes are on the crystal's structure and ground state.", "r²SCAN+rVV10 can choose the wrong magnetic order, or give one to a crystal that really has none."], "values": {"band_gap_eV": 3.31, "gap_type": "indirect, but nearly direct", "valence_top_at": "Γ", "conduction_bottom_at": "zone-boundary point k = (0.5, 0, 0)", "least_direct_gap_eV": 3.32, "least_direct_gap_at": "zone-boundary point k = (0.5, 0, 0)"}, "structure": {"cell": {"a": 8.276, "b": 8.377, "c": 11.613, "alpha": 101.52, "beta": 96.61, "gamma": 111.78}, "sites": [["N", "2i", 0.1258, 0.027, 0.3088], ["N", "2i", 0.2702, 0.8347, 0.3967], ["N", "2i", 0.2825, 0.6155, 0.207], ["H", "2i", 0.0017, 0.069, 0.1604], ["H", "2i", 0.0494, 0.6775, 0.7204], ["H", "2i", 0.0592, 0.4161, 0.5048], ["H", "2i", 0.2058, 0.2489, 0.5977], ["H", "2i", 0.2173, 0.5216, 0.0221], ["H", "2i", 0.3554, 0.304, 0.0182], ["H", "2i", 0.3758, 0.1186, 0.8213], ["H", "2i", 0.3432, 0.912, 0.8553], ["H", "2i", 0.5218, 0.0254, 0.3128], ["H", "2i", 0.4705, 0.8916, 0.0615], ["H", "2i", 0.5021, 0.2849, 0.2145], ["H", "2i", 0.4977, 0.4804, 0.404], ["Fe", "2i", 0.1692, 0.805, 0.2167], ["C", "2i", 0.0163, 0.2546, 0.3246], ["C", "2i", 0.0439, 0.1136, 0.2574], ["C", "2i", 0.0766, 0.3065, 0.4484], ["C", "2i", 0.1604, 0.2157, 0.5015], ["C", "2i", 0.1819, 0.076, 0.4285], ["C", "2i", 0.2664, 0.9699, 0.4814], ["C", "2i", 0.2824, 0.5097, 0.1045], ["C", "2i", 0.3469, 0.7234, 0.4237], ["C", "2i", 0.358, 0.6046, 0.3125], ["C", "2i", 0.3608, 0.389, 0.1034], ["C", "2i", 0.4429, 0.0385, 0.8504], ["C", "2i", 0.4397, 0.4882, 0.3181], ["C", "2i", 0.4419, 0.3791, 0.2116], ["O", "2i", 0.3233, 0.0125, 0.5906], ["O", "2i", 0.4019, 0.7146, 0.5238], ["O", "2i", 0.4488, 0.9928, 0.2317], ["Cl", "2i", 0.1094, 0.3995, 0.7882], ["Cl", "2i", 0.1231, 0.8299, 0.0272]], "relaxed_in": "r²SCAN+rVV10", "starting_structure": "a measured one from the Crystallography Open Database"}, "ground_state": {"method": "r²SCAN+rVV10", "program": "dft", "energy_above_hull_meV_per_atom": 240, "band_gap_eV": 1.57, "magnetic_order": "antiferromagnetic"}, "run_times": {"this_property": ["HSE06 single point with band energies (68 atoms, 12 k-points, bands at 6 k-points, spin-polarised): 3.2 min on 32 vCPUs (Intel Xeon)."]}}